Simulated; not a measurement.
{"formula": "FeGe2F6", "space_group": "C2/c", "property": "altermagnetism and spin splitting", "method": {"name": "r²SCAN+U+rVV10 (U = 2.5 eV on Fe)", "program": "dft", "known_error": "Its classing of a given order agreed with a second analysis for all 137 antiferromagnets in our tests, so it is as sure as the calculated order and structure."}, "notes": ["These values belong to the calculated collinear order, which may well not be the real one, and another order would have others.", "The remaining notes are on the crystal's structure and ground state.", "In our tests on five chlorides and bromides, the gap in r²SCAN with a U was up to 1.5 eV too narrow. We have tested no fluoride, whose gap may be several eV too narrow.", "r²SCAN+U+rVV10 can choose the wrong magnetic order, or give one to a crystal that really has none."], "caution": "The crystal's structure or ground state is in some doubt; see the notes after the results.", "values": {"is_altermagnet": false, "largest_spin_moment_within_a_sphere_μB": 3.5}, "structure": {"cell": {"a": 12.156, "b": 8.614, "c": 5.333, "beta": 112.99}, "sites": [["Fe", "4e", 0, 0.1119, 0.25], ["Ge", "8f", 0.213, 0.3449, 0.1996], ["F", "8f", 0.0495, 0.2941, 0.0663], ["F", "8f", 0.1105, 0.0288, 0.632], ["F", "8f", 0.1732, 0.497, 0.4278]], "relaxed_in": "r²SCAN+U+rVV10 (U = 2.5 eV on Fe)", "starting_structure": "a calculated one from the Alexandria database"}, "ground_state": {"method": "r²SCAN+U+rVV10", "program": "dft", "energy_above_hull_meV_per_atom": 155, "magnetic_order": "antiferromagnetic"}, "notes_on_the_results": {"notes": ["In the calculated order, spins are opposed in all of the Fe–Fe pairs at 3.29 Å. The real crystal's pattern can be another.", "It isn't an altermagnet, since an inversion takes one spin's atoms to the other's, which makes the two spins' bands the same at every k-point. None of the orders that were searched is one.", "The remaining notes are on the crystal's structure and ground state.", "The crystal's relaxation moved far from the starting structure."]}}